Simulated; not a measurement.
{"formula": "MnPd7", "space_group": "Fm-3m", "property": "magnetocrystalline anisotropy and orbital moments", "method": {"name": "r²SCAN with spin–orbit coupling, by second variation with a local stand-in for r²SCAN's exchange–correlation kernel in the spins' response", "program": "dft", "known_error": "We haven't tested its orbital moments against measurements."}, "notes": ["Orbital moments are means over a site's atoms, within atomic spheres, in second variation, and positive where parallel to the atom's spin.", "The finest k-mesh has 343 points, with 76 empty bands and a smearing of 0.1 eV.", "An element's sites are numbered as they come in the structure.", "The remaining notes are on the crystal's structure and ground state.", "r²SCAN can give a metal moments that are too large, or that the real one lacks, and can choose the wrong order."], "values": {"anisotropy_constant_MJ_per_m3": null, "spin_magnetisation_T": 0.67, "orbital_moments_μB": {"spins along a": {"Mn": 0.006, "Pd1": 0.046, "Pd2": 0.033}}}, "structure": {"cell": {"a": 7.816}, "sites": [["Mn", "4a", 0, 0, 0], ["Pd", "4b", 0.5, 0.5, 0.5], ["Pd", "24d", 0, 0.25, 0.25]], "relaxed_in": "r²SCAN", "starting_structure": "a calculated one from the Open Quantum Materials Database"}, "ground_state": {"method": "r²SCAN", "program": "dft", "energy_above_hull_meV_per_atom": 0, "magnetic_order": "ferromagnetic"}, "notes_on_the_results": {"notes": ["Spin–orbit coupling is added to the collinear state by second variation. In r²SCAN the spin moments within atomic spheres are Mn 4.27, Pd1 0.37, Pd2 0.37 μB.", "The crystal and its order are cubic, so to second order in the coupling no direction is favoured. The fourth-order constant that is left isn't calculated. In a metal it is usually some hundredths of a MJ/m³, but can be much more where an atom has a large orbital moment."]}, "run_times": {"this_property": ["r²SCAN single point with force-theorem magnetic anisotropy (8 atoms, 7×7×7 k-mesh, spin-polarised): 29 s on 4 vCPUs (AMD EPYC)."]}}